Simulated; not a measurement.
{"formula": "Mg5Ag5Ga2", "space_group": "C2/m", "property": "electric field gradients and quadrupole couplings", "method": {"name": "r²SCAN", "program": "dft", "known_error": "In our tests on 74 crystals, 83 quadrupole couplings of various elements lay typically 10% from the measured ones, and within 25% four times in five, though small ones can be far off."}, "notes": ["The gradients are for atoms at rest. Vzz is the tensor's principal value of largest size. A coupling is the size of eQVzz/h, for the isotope's tabulated quadrupole moment Q (Stone, IAEA, INDC(NDS)-0833, 2021). A site's number counts its element's sites in the structure's order."], "structure": {"cell": {"a": 13.488, "b": 3.58, "c": 10.326, "beta": 120.18}, "sites": [["Mg", "2a", 0, 0, 0], ["Mg", "4i", 0.0943, 0, 0.7506], ["Mg", "4i", 0.1603, 0, 0.499], ["Ag", "2d", 0, 0.5, 0.5], ["Ag", "4i", 0.237, 0, 0.2535], ["Ag", "4i", 0.4317, 0, 0.7512], ["Ga", "4i", 0.3251, 0, 0.9928]], "relaxed_in": "r²SCAN", "starting_structure": "a calculated one from the Alexandria database"}, "values": {"sites": {"Mg1": {"Vzz_1e21_V_per_m2": -1.02, "asymmetry": 0.11, "isotope": "25Mg", "quadrupole_coupling_size_MHz": 4.9, "highest_NQR_line_MHz": 1.47}, "Mg2": {"Vzz_1e21_V_per_m2": -0.35, "asymmetry": 0.25, "isotope": "25Mg", "quadrupole_coupling_size_MHz": 1.7, "highest_NQR_line_MHz": 0.503}, "Mg3": {"Vzz_1e21_V_per_m2": 0.23, "asymmetry": 0.6, "isotope": "25Mg", "quadrupole_coupling_size_MHz": 1.1, "highest_NQR_line_MHz": 0.312}, "Ag1": {"Vzz_1e21_V_per_m2": 2.64, "asymmetry": 0.76}, "Ag2": {"Vzz_1e21_V_per_m2": -3.41, "asymmetry": 0.24}, "Ag3": {"Vzz_1e21_V_per_m2": -1.7, "asymmetry": 0.61}, "Ga": {"Vzz_1e21_V_per_m2": -4.53, "asymmetry": 0.09, "Vzz_axis": "along its bonds to Ag and Mg", "isotope": "69Ga", "quadrupole_coupling_size_MHz": 18.7, "highest_NQR_line_MHz": 9.38}}}, "ground_state": {"method": "r²SCAN", "program": "dft", "energy_above_hull_meV_per_atom": 44, "magnetic_order": "none"}, "notes_on_the_results": {"notes": ["By Löwdin's projections, Ga's p orbital along the axis of Vzz holds 1.13 electrons, and the two across it 0.88 each on average. These counts move charge from anions to cations, so they compare only between sites with like neighbours, and to about 0.03 electron. In our tests such counts followed large changes of a gradient, but not always those of about 10%.", "At Mg1, Mg2, Mg3, Ag1, Ag2 and Ag3, a coarser mesh of k-points may change the gradient by up to a quarter, or by 0.04 × 10²¹ V/m² where it is small."]}, "run_times": {"this_property": ["r²SCAN single point with electric field gradients, 2 runs (12 atoms): 13 s (432 k-points) and 25 s (864 k-points) on 16 vCPUs (AMD EPYC).", "r²SCAN single point (12 atoms, 432 k-points): 21 s on 16 vCPUs (AMD EPYC).", "Together these used 16 vCPU-minutes."]}}